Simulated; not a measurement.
{"title": "an adsorbed Rh atom taking Cl from the terrace, and leaving as RhCl, on Rh(111) with 1 Cl on the cell's terrace", "sort": "a metal adatom's uptake of a ligand, and its desorption", "process": "chemical etching, by neutral molecules or atoms in a vacuum, with no ions, light or solvent", "equation": "*Rh + *Cl → RhCl(g)", "notation": "A star marks an atom or group that is bound to the metal, and (g) one molecule in the gas. The adatom is written with every ligand that touches it, whether or not that also touches the terrace.", "surface": "Rh(111), with one Rh adatom as *Rh, and 1 further Cl on the terrace in each cell (1.0 per nm²). A learned potential relaxed 240 arrangements, and DFT 3 of the lowest that have just those ligands on the adatom, a further Cl near it and a whole terrace. The lowest that kept those ligands and the terrace in DFT is used, and another form may be lower.", "series": [{"series": "A metal's adatom takes a ligand from the terrace and desorbs (the element that it takes: Cl; the atoms of that element that it already has: 0; its other ligands, which are O atoms: 0; the atoms of that element on the cell's terrace: 1)", "what_changes": "the metal and its face", "here": "Rh on Rh(111)"}, {"series": "A metal's adatom takes a ligand from the terrace and desorbs (the metal and its face: Rh on Rh(111); the atoms of that element that it already has: 0; its other ligands, which are O atoms: 0; the atoms of that element on the cell's terrace: 1)", "what_changes": "the element that it takes", "here": "Cl"}, {"series": "A metal's adatom takes a ligand from the terrace and desorbs (the metal and its face: Rh on Rh(111); the element that it takes: Cl; its other ligands, which are O atoms: 0; the atoms of that element on the cell's terrace: 1)", "what_changes": "the atoms of that element that it already has", "here": 0}], "method": {"slab": "The slab was cut from the bulk crystal, with 4 atomic layers. The lowest 2 are held at the bulk's places. For this record DFT relaxed all but the 32 held atoms of the slab's 66 (Rh₆₅Cl), in a periodic cell of 10.71 by 10.71 Å at 120° (0.99 nm²) that is 22.5 Å high.", "dft": "Plane-wave PAW DFT, with a cutoff of 510 eV (around which the plane waves fade out), a 3×3 mesh of k-points centred on Γ, Gaussian smearing of 0.2 eV and a dipole correction. Each gas is one molecule in a box, at the same cutoff. Structures were converged on r²SCAN+rVV10's own forces, to 0.03 eV/Å unless a doubt says otherwise, by our optimiser, in which a learned potential only chooses the next point. Each energy is then a single point with a search for lower electronic states, magnetic ones included.", "search": "Paths were searched with the potential PET-MAD (PET-MAD-S 1.6, learned from r²SCAN without spin), with D3(BJ) added. From 2 choices of reacting atoms it relaxed 95 poses with the bonds half made, tried to climb from 1 of them to saddles, and drove the bonds from 10 other starts, and found 10 paths, repeats included. The choices were of these sorts: with Cl pulled along the terrace; with Cl pulled off the terrace. 3 of the lowest paths were then tried in DFT. Each saddle has a negative curvature in DFT, and was followed down on both sides. A lower path, or another reaction altogether, may exist. Beside those counts, a second search from 21 new starts, with another learned potential, offered DFT one further path. DFT's choice at that stage came from it. Lastly, a learned potential tried 231 hops, turns and uptakes, in search of a lower route, with any minima that the terrace's symmetry or an exchange of like atoms relates taken as one. DFT sized 1 route, by a few steps of relaxation at new minima, and across the proposed modes of new saddles. The record gives the best that DFT then followed, with each saddle converged and followed down on both sides. ", "zero_point_terms": "They are harmonic, from the vibrations of 8 atoms at and around the reacting bonds, with all the others held."}, "known_errors": ["This sort of step hasn't been checked against measurements. In a related check of 14 measured bonds of H, O, Cl and I atoms to metals, r²SCAN+rVV10 overbound by a mean 12% (28% in the four with a halogen), where RPBE erred by 5%.", "In 25 such steps whose site and path were searched again, from other seeds and harder, the barrier moved by a mean 0.09 eV (16%). It fell by 0.1 to 0.2 eV in four, and rose by 0.1 to 0.5 eV in six. ", "Energies are electronic ones, extrapolated to no smearing, with no zero-point, thermal or entropy terms and no spin–orbit coupling. They hold for this slab and coverage, and the slab's size wasn't varied for this case.", "The adatom stands for one that a step edge, an ion or earlier etching has supplied, and the cost of making it isn't included. Real metals often etch through a thicker reacted layer, or as dimers and trimers, which weren't calculated."], "doubts": ["The leaving molecule has an open shell, for which semilocal DFT without spin–orbit coupling is less sure. That bears only on the energies to the gas.", "Some of these results are doubtful; see the notes after them."], "reacting_bonds": {"mechanism_searched": "The adatom binds one more Cl, which may also stay bound to the terrace. The path ends at the adsorbed RhCl, if that has a minimum, and the desorption is then given only as an energy.", "bonds_to_form": ["Rh65–Cl66"], "bonds_free_to_break_or_stay": ["Rh50–Cl66", "Rh51–Cl66", "Rh55–Cl66"]}, "outcome": "One saddle was found on the path. The step's largest rise is from the surface before the step to the products apart. At the path's end the new ligand is on 1 terrace atom.", "values": [{"quantity": "barrier", "definition": "The energy of the saddle less that of the surface before the step.", "eV": {"r²SCAN+rVV10": 0.23, "rev-vdW-DF2": 0.21, "RPBE": 0.2}, "agreement": "The slab's 2 methods with dispersion span 0.02 eV, or 9% of r²SCAN+rVV10's value.", "zero_point_term_to_add_eV": {"r²SCAN+rVV10": -0.01}}, {"quantity": "reverse barrier", "definition": "The energy of the saddle less that of the path's end.", "eV": {"r²SCAN+rVV10": 0.18, "rev-vdW-DF2": 0.23, "RPBE": 0.32}, "agreement": "The slab's 2 methods with dispersion span 0.05 eV, or 28% of r²SCAN+rVV10's value.", "zero_point_term_to_add_eV": {"r²SCAN+rVV10": -0.01}}, {"quantity": "largest rise", "definition": "Each method's own largest rise from one state to a later one, between the reactants and the products, among the states that it calculated. In r²SCAN+rVV10 it's from the surface before the step to the products apart.", "eV": {"r²SCAN+rVV10": 4.25, "rev-vdW-DF2": 4.36, "RPBE": 3.1}, "agreement": "The slab's 2 methods with dispersion span 0.11 eV, or 3% of r²SCAN+rVV10's value.", "zero_point_term_to_add_eV": {"r²SCAN+rVV10": -0.03}}, {"quantity": "reaction energy", "definition": "The energy of the products apart less that of the surface before the step. It's negative where the step releases energy. The surface after was relaxed from an earlier path's end, and may not be in its lowest form.", "eV": {"r²SCAN+rVV10": 4.25, "rev-vdW-DF2": 4.34, "RPBE": 2.97}, "agreement": "The slab's 2 methods with dispersion agree on the sign, and span 0.09 eV, or 2% of r²SCAN+rVV10's value. RPBE, without dispersion, has the same sign as r²SCAN+rVV10.", "zero_point_term_to_add_eV": {"r²SCAN+rVV10": -0.03}}, {"quantity": "reaction energy before anything leaves", "definition": "The energy of the path's end less that of the surface before the step. The path's end may not be the adsorbed product's lowest form.", "eV": {"r²SCAN+rVV10": 0.05, "rev-vdW-DF2": -0.02, "RPBE": -0.13}, "zero_point_term_to_add_eV": {"r²SCAN+rVV10": -0.01}}, {"quantity": "desorption energy of what leaves", "definition": "The energy of the products apart less that of the path's end. It includes the surface's relaxation afterwards, and no barrier to it was searched for. The path's end may not be the adsorbed product's lowest form.", "eV": {"r²SCAN+rVV10": 4.2, "rev-vdW-DF2": 4.36, "RPBE": 3.1}, "agreement": "The slab's 2 methods with dispersion agree on the sign, and span 0.16 eV, or 4% of r²SCAN+rVV10's value. RPBE, without dispersion, has the same sign as r²SCAN+rVV10.", "zero_point_term_to_add_eV": {"r²SCAN+rVV10": -0.03}}], "rate_constants": {"about": "log₁₀ of rates in s⁻¹ over one saddle at one site, by harmonic transition-state theory. Each takes its method's energies, and r²SCAN+rVV10's quantum vibrations of the atoms that the zero-point terms cover, with those under 50 cm⁻¹ raised to that. The spread is that of the methods with dispersion. It isn't the whole error, since tunnelling, other paths, anharmonic motion and the other atoms' entropy are left out. None is given where a barrier is too low for the theory, or from a molecule that the method binds by under 3kT. They haven't been checked against measurements, and aren't rates of growth or etching.", "tables": [{"of": "From the surface before the step over the saddle. The products lie above this saddle, so the whole step can be far slower.", "rates": [{"celsius": 25, "log10_per_second": {"r²SCAN+rVV10": 9.0, "rev-vdW-DF2": 9.4, "RPBE": 9.6}, "spread_in_decades": 0.4}, {"celsius": 250, "log10_per_second": {"r²SCAN+rVV10": 10.6, "rev-vdW-DF2": 10.9, "RPBE": 11.0}, "spread_in_decades": 0.3}, {"celsius": 600, "log10_per_second": {"r²SCAN+rVV10": 11.5, "rev-vdW-DF2": 11.7, "RPBE": 11.7}, "spread_in_decades": 0.2}]}, {"of": "Backwards from the path's end over the saddle.", "rates": [{"celsius": 25, "log10_per_second": {"r²SCAN+rVV10": 9.4, "rev-vdW-DF2": 8.6, "RPBE": 7.0}, "spread_in_decades": 0.8}, {"celsius": 250, "log10_per_second": {"r²SCAN+rVV10": 10.7, "rev-vdW-DF2": 10.2, "RPBE": 9.3}, "spread_in_decades": 0.5}, {"celsius": 600, "log10_per_second": {"r²SCAN+rVV10": 11.4, "rev-vdW-DF2": 11.1, "RPBE": 10.6}, "spread_in_decades": 0.3}]}]}, "notes": ["A separate search found no form of the adsorbed product that lies more than 0.05 eV below the path's end in r²SCAN+rVV10.", "In rev-vdW-DF2 the atoms' moments differ much from r²SCAN+rVV10's in the surface before the step, the surface after the step, the saddle and the path's end.", "In RPBE the atoms' moments differ much from r²SCAN+rVV10's in the surface before the step, the surface after the step, the saddle and the path's end."], "states": {"about": "All of these are r²SCAN+rVV10's, unless a key names another method. An atom's number is its place in the cell, and a bonded neighbour is any atom within about 1.3 times the sum of the covalent radii, which at a saddle can be a mere contact. Energies count from the surface before the step, with any arriving gas far away. An imaginary wavenumber is from DFT's curvature along a direction that the optimiser's model gave, so its size is a lower limit. Atoms' moments are Hirshfeld's. Where a molecule has no bound empty level, its LUMO is a state of its box. A d band's centre is taken from 10 eV below the Fermi level to 5 eV above. The dipole is the whole cell's, and is positive where its positive end is on top.", "in_order": [{"state": "the surface before the step", "is": "a minimum", "energy_eV": 0.0, "lengths_Å": {"Rh65–Cl66": 4.15, "Rh50–Cl66": 2.43, "Rh51–Cl66": 2.45, "Rh55–Cl66": 2.45}, "bonded_neighbours_Å": {"Rh50": "Cl66 2.43, 9 Rh at 2.62 to 2.75", "Rh51": "Cl66 2.45, 9 Rh at 2.63 to 2.76", "Rh55": "Cl66 2.45, 9 Rh at 2.63 to 2.76", "Rh65": "Rh53 2.45, Rh52 2.46, Rh56 2.47", "Cl66": "Rh50 2.43, Rh55 2.45, Rh51 2.45"}, "bader_charges_e": {"Rh50": 0.07, "Rh51": 0.07, "Rh55": 0.07, "Rh65": 0.04, "Cl66": -0.44}, "moments_muB": {"cell": 0.54, "Rh50": 0.27, "Rh51": 0.23, "Rh55": 0.25, "Rh65": 1.14, "Cl66": 0.02}, "work_function_eV": 4.77, "d_band_centres_from_the_fermi_level_eV": {"Rh50": -2.09, "Rh51": -2.06, "Rh55": -2.1, "Rh65": -1.66}, "cell's_moment_by_method_muB": {"r²SCAN+rVV10": 0.5, "rev-vdW-DF2": 0.0, "RPBE": 0.0}, "dipole_e_Å": 0.26}, {"state": "the path's start", "is": "a minimum", "energy_eV": 0.0, "lengths_Å": {"Rh65–Cl66": 4.15, "Rh50–Cl66": 2.43, "Rh51–Cl66": 2.45, "Rh55–Cl66": 2.45}}, {"state": "the saddle", "is": "a saddle", "energy_eV": 0.23, "lengths_Å": {"Rh65–Cl66": 2.89, "Rh50–Cl66": 2.57, "Rh51–Cl66": 2.44, "Rh55–Cl66": 2.47}, "angles_deg": {"Rh50–Cl66–Rh65": 126, "Rh51–Cl66–Rh65": 59, "Rh55–Cl66–Rh65": 91}, "imaginary_wavenumber_per_cm": 58, "bonded_neighbours_Å": {"Rh50": "Cl66 2.57, 9 Rh at 2.62 to 2.75", "Rh51": "Cl66 2.44, 10 Rh at 2.65 to 2.78", "Rh55": "Cl66 2.47, 9 Rh at 2.62 to 2.78", "Rh65": "Rh56 2.42, Rh52 2.44, Rh51 2.67", "Cl66": "Rh51 2.44, Rh55 2.47, Rh50 2.57"}, "bader_charges_e": {"Rh50": 0.04, "Rh51": 0.07, "Rh55": 0.07, "Rh65": 0.12, "Cl66": -0.46}, "moments_muB": {"cell": 0.34, "Rh50": 0.27, "Rh51": 0.31, "Rh55": 0.3, "Rh65": 1.14, "Cl66": 0.04}, "work_function_eV": 4.77, "dipole_e_Å": 0.26, "other_bonds_since_the_reactants": "Rh53–Rh65 parted"}, {"state": "the path's end", "is": "a minimum", "energy_eV": 0.05, "lengths_Å": {"Rh65–Cl66": 2.34, "Rh50–Cl66": 3.67, "Rh51–Cl66": 3.36, "Rh55–Cl66": 2.39}, "bonded_neighbours_Å": {"Rh50": "9 Rh at 2.64 to 2.70", "Rh51": "10 Rh at 2.44 to 2.78", "Rh55": "Cl66 2.39, 9 Rh at 2.68 to 2.74", "Rh65": "Cl66 2.34, Rh56 2.44, Rh51 2.44, Rh52 2.66", "Cl66": "Rh65 2.34, Rh55 2.39"}, "bader_charges_e": {"Rh50": -0.02, "Rh51": -0.01, "Rh55": 0.1, "Rh65": 0.21, "Cl66": -0.44}, "moments_muB": {"cell": -0.73, "Rh50": 0.4, "Rh51": 0.29, "Rh55": 0.17, "Rh65": 0.37, "Cl66": 0.02}, "work_function_eV": 5.08, "dipole_e_Å": 0.08, "other_bonds_since_the_reactants": "Rh51–Rh65 formed, and Rh53–Rh65 parted"}, {"state": "the surface after the step", "is": "a minimum", "bonded_neighbours_Å": {"Rh50": "9 Rh at 2.66 to 2.68", "Rh51": "9 Rh at 2.66 to 2.68", "Rh55": "9 Rh at 2.66 to 2.68"}, "bader_charges_e": {"Rh50": -0.05, "Rh51": -0.05, "Rh55": -0.05}, "moments_muB": {"cell": -0.5, "Rh50": 0.46, "Rh51": 0.46, "Rh55": 0.46}, "work_function_eV": 5.22, "cell's_moment_by_method_muB": {"r²SCAN+rVV10": 0.5, "rev-vdW-DF2": 0.0, "RPBE": 0.0}, "dipole_e_Å": 0.01}, {"state": "the leaving gas", "is": "a molecule of RhCl", "lengths_Å": {"Rh65–Cl66": 2.25}, "bonded_neighbours_Å": {"Rh65": "Cl66 2.25", "Cl66": "Rh65 2.25"}, "bader_charges_e": {"Rh65": 0.54, "Cl66": -0.54}, "moments_muB": {"molecule": 2.0, "Rh65": 1.95}, "homo_lumo_gap_eV": {"r²SCAN+rVV10": 1.31}}]}, "structures": {"about": "Positions in Å of the reacting groups and the atoms that hold them, with the vacuum along +z. The minima and saddles are r²SCAN+rVV10's. The slab is periodic in its plane, so two bonded atoms may be printed a cell apart.", "the path's start": "Rh50 4.01 -0.82 12.53; Rh51 2.64 1.56 12.54; Rh52 1.26 3.83 12.53; Rh53 2.68 6.27 12.53; Rh55 5.40 1.56 12.53; Rh56 4.07 3.86 12.52; Rh65 2.66 4.66 14.38; Cl66 4.02 0.74 14.39", "the saddle": "Rh50 4.02 -0.82 12.53; Rh51 2.63 1.56 12.57; Rh52 1.26 3.87 12.52; Rh53 2.68 6.16 12.54; Rh55 5.41 1.54 12.53; Rh56 4.09 3.89 12.51; Rh65 2.70 3.45 14.45; Cl66 4.01 0.88 14.46", "the path's end": "Rh50 4.01 -0.79 12.49; Rh51 2.63 1.52 12.50; Rh52 1.34 3.87 12.56; Rh53 2.67 6.20 12.51; Rh55 5.37 1.54 12.60; Rh56 4.02 3.92 12.50; Rh65 2.95 2.94 14.47; Cl66 4.93 1.80 14.94"}, "notes_on_the_results": {"doubts": ["In r²SCAN+rVV10 this slab is slightly lower with weak magnetic moments, which are probably an artefact of the functional.", "The program warned of the electronic state or energy of the surface before the step (unconfirmed state).", "The program warned of the electronic state or energy of the surface after the step (unconfirmed state).", "The program warned of the electronic state or energy of the path's start (unconfirmed state).", "The program warned of the electronic state or energy of the saddle (unconfirmed state).", "The program warned of the electronic state or energy of the path's end (unconfirmed state)."]}, "run_times": ["search for an adatom's site with the learned potential PET-MAD and D3(BJ), 2 runs (66 atoms): 181 to 263 s each on 16 vCPUs (AMD EPYC, Intel Xeon).", "r²SCAN+rVV10 relaxation, with the learned potential PET-MAD choosing the steps, 12 runs (64 to 66 atoms): 206 to 1,497 s each on 16 vCPUs (AMD EPYC, AMD EPYC 9755, Intel Xeon, Intel Xeon 6975P-C).", "r²SCAN+rVV10 single point, with a search for lower electronic states, 16 runs (64 to 66 atoms): 388 to 8,882 s each on 16 vCPUs (AMD EPYC, AMD EPYC 9755, Intel Xeon, Intel Xeon 6975P-C).", "r²SCAN+rVV10 relaxations of a molecule in the DFT code, from several shapes and spins (2 atoms): 525 s on 8 vCPUs (AMD EPYC).", "search for the step's paths with the learned potential PET-MAD and D3(BJ) (66 atoms): 661 s on 16 vCPUs (AMD EPYC).", "starts for a second search with the learned potential PET-MAD and D3(BJ) (66 atoms): 200 s on 8 vCPUs (AMD EPYC).", "searches for saddles and their ends with a learned potential, and not DFT, 6 runs (66 atoms): 10 to 35 s each on one shared H100.", "single points on a second search's paths with the learned potential PET-MAD and D3(BJ) (66 atoms): 24 s on 4 vCPUs (AMD EPYC).", "r²SCAN+rVV10 search for saddles and their ends in the DFT code, with the learned potential PET-MAD choosing the steps, 2 runs (66 atoms): 3,359 to 6,144 s each on 16 vCPUs (AMD EPYC, AMD EPYC 9755).", "r²SCAN+rVV10 relaxation of a molecule in the DFT code, with the learned potential PET-MAD choosing the steps, 2 runs (2 atoms): 79 to 580 s each on 8 vCPUs (AMD EPYC 9755).", "r²SCAN+rVV10 single point of a molecule in the DFT code, with a search for lower electronic states, 2 runs (2 atoms): 75 to 329 s each on 8 vCPUs (AMD EPYC 9755).", "rev-vdW-DF2 single point of a molecule in the DFT code, with a search for lower electronic states (2 atoms): 81 s on 8 vCPUs (AMD EPYC 9755).", "RPBE single point of a molecule in the DFT code, with a search for lower electronic states (2 atoms): 119 s on 8 vCPUs (AMD EPYC 9755).", "rev-vdW-DF2 single point, with a search for lower electronic states, 2 runs (66 atoms): 204 to 636 s each on 16 vCPUs (AMD EPYC, AMD EPYC 9755).", "RPBE single point, with a search for lower electronic states, 2 runs (66 atoms): 163 to 667 s each on 16 vCPUs (AMD EPYC, AMD EPYC 9755).", "rev-vdW-DF2 single points on 3 structures in the DFT code, with a search for lower electronic states (66 atoms): 719 s on 16 vCPUs (AMD EPYC).", "RPBE single points on 3 structures in the DFT code, with a search for lower electronic states (66 atoms): 740 s on 16 vCPUs (Intel Xeon).", "r²SCAN+rVV10 force constants by finite differences in the DFT code, 6 runs (64 to 66 atoms): 1,849 to 4,402 s each on 16 vCPUs (AMD EPYC, AMD EPYC 9755, Intel Xeon 6975P-C).", "r²SCAN+rVV10 force constants by finite differences in the DFT code (2 atoms): 400 s on 8 vCPUs (AMD EPYC 9755).", "relaxations with a learned potential, and not DFT (66 atoms): 1 s on one shared H100.", "r²SCAN+rVV10 rough relaxation of a proposed saddle across its mode in the DFT code, with the learned potential PET-MAD choosing the steps (66 atoms): 442 s on 16 vCPUs (AMD EPYC).", "rev-vdW-DF2 single points on 2 structures in the DFT code, with a search for lower electronic states (66 atoms): 1,318 s on 16 vCPUs (Intel Xeon Platinum 8488C).", "RPBE single points on 2 structures in the DFT code, with a search for lower electronic states (66 atoms): 1,198 s on 16 vCPUs (AMD EPYC 9755)."]}